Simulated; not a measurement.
{"film": "amorphous In–Zn oxide (In:Zn = 1:3)", "defect": "one H in an oxygen vacancy", "series": "Single H atoms in oxygen vacancies in amorphous In–Zn oxide (In:Zn = 1:3), from site to site", "method": "Plane-wave PAW DFT in our DFT code, at the one k-point (¼, ¼, ¼) and at the film's own fixed lattice. r²SCAN found the structures, with the middle of a smooth cutoff at 330 eV in the searches and then at 540 eV. HSE06, DD-PBE0 and HISS are single points at those structures, at 510 eV. DD-PBE0 has 1/ε∞ = 0.252 of exact exchange, by the film's calculated ε∞, and HISS is a double range-separated hybrid. An even number of electrons was relaxed without spin, and then tested for a lower magnetic state in r²SCAN, but in the hybrids only at saddles with a narrow gap. \"HSE06, relaxed\" is no single point, but has each structure converged again in HSE06. At each charge DFT relaxed starting structures about the site, and for a full shell that stayed there a learned potential proposed more. The lowest form at the site was taken, which needn't be the lowest in the cell. Where hops were searched, it then settled, step by step, into any lower minimum that it reaches with its electrons kept, either over less than 0.2 eV or, if that minimum is no hop away, by a way no higher than its lowest hop. Values are for the settled form unless they say otherwise. Only forms with the H on metal were searched, and a hydroxyl beside trapped electrons may lie lower. Further electrons count as the defect's if a metal within 4.2 Å of the H has a good share of them, so their trap may be a new bond beside it. Some starts at −1 moved metals or an O by 1 to 3 Å to make room for one, and how fast such a form arises is unknown. The learned potential followed up only the first round of those starts, and only where that gave a new or lower form. A formation energy has the Fermi level at the conduction edge, counts O from ½O₂ and H from ½H₂ at rest, and has Kumagai and Oba's correction for a charge's images. A level (q/q′) is the Fermi level at which those charges tie. Levels are counted from the same method's conduction edge in the perfect cell, with its atoms at rest, so a negative one is in the gap and a positive one in the band. That edge is at Γ, from a 2×2×2 mesh. Electrons that spread over more than a quarter of the atoms are the band's, and give no value. Atoms' shares and charges, lengths and harmonic wavenumbers are r²SCAN's. A free energy adds the ideal gas and three modes for each atom that comes or goes, and no other change in the film's vibrations or edges. To see whether the glass itself had relaxed, each full shell's form was undone, with any missing O put back in the best of up to 25 holes. A form one hop away wasn't, and may include such a gain. It's the end of one of the lowest few hops, and others may end lower. In, Ga and Zn count as bonded to O within 2.65, 2.35 and 2.5 Å, and to H within 2.45, 2.2 and 2.25. A bond to O is broken or made if it passes that by 0.15 Å on both sides. Coordinates are in Å from the O, the vacant site, the H or the middle of two H.", "film's_making": "The film is modelled by 7 cubic, periodic and stoichiometric cells of 153 atoms, with no surface and no hydrogen of their own. A learned potential cooled each from a melt, at 30 K/ps from 1,900 to 700 K, at no pressure. Most compositions were cooled more slowly, but those like this one then tend to crystallise. 3 more of this film's cells were dropped for beginning to crystallise. r²SCAN relaxed the cells to zero pressure, though a cube keeps a shear stress of about 1 GPa, and aged them: it put a vacancy (neutral, and +2) or a proton at each O, or a hydride beside each metal atom, relaxed, undid that and relaxed again, and kept any form that was over 0.04 eV lower with no O–O or metal–metal bond. A wider search can still find lower ones. A sputtered or ALD film isn't made so, and its structure may differ.", "known_errors": "At 34 sites r²SCAN's search was repeated with twice the effort and another seed. Of their 60 forms, 49 kept their energy within 0.05 eV. Seven came out lower, by up to 0.4 eV (about 30% of r²SCAN's gap), and four higher, by up to 0.75. Forms in five compositions were relaxed again in cells eight times as large, in r²SCAN at the lower cutoff and with no new search. Some bare vacancies then gave their electrons to the band, and fell by 0.4 to 1.5 eV (30% of r²SCAN's gap or more), so the small cell can hold forms that a film wouldn't. They were all three neutral ones whose filled level lay within 0.3 eV of the conduction edge, three of 13 from there to 0.7, and seven of nine at +1 within 0.6, but none of 13 deeper forms. With electrons kept at the defect, 39 levels moved by 0.05 eV (root mean square; 4% of that gap), and 81 formation energies by 0.06, but 20 others, in which more than five atoms move over 0.5 Å, by 0.18 (15%). At the same structures, 16 r²SCAN levels differed in VASP by 0.04 eV, and 40 formation energies by 0.07 (root mean squares; 3 and 5% of the gap). From each method's conduction edge, 29 levels lay on average 0.57 eV higher in r²SCAN than in the RPA with G₀W₀'s edge, and 0.40 higher in HSE06 (19 and 14% of G₀W₀'s gap). DD-PBE0's and HISS's differed from the RPA's by 2 and 5% of it (root mean squares), though their gaps are 17% wider. Those tests were made before starts that rearrange the film were added at −1. With about twice the starts, that form's energy then stayed within 0.05 eV at 11 of 16 sites, fell at two, by up to 0.7 eV (about half of r²SCAN's gap), and rose at three, by up to 0.5. In cells eight times as large, 20 forms with two electrons trapped beside one H were relaxed again too. Five of the nine whose filled level lay over r²SCAN's conduction edge or within 0.3 eV of it gave them to the band, but none of 11 deeper ones. With their electrons kept, their levels moved by 0.05 eV (root mean square; 3% of r²SCAN's gap). ", "lab_check": "We found no measured thermodynamic level or formation energy of this defect in an amorphous film, so those and their trends with composition are unchecked. In crystalline ZnO, r²SCAN makes H on an O site a shallow donor, as is observed. Five of hydrogen's harmonic wavenumbers in crystalline ZnO and In₂O₃ were 5.3% from measured ones in r²SCAN (root mean square, with the stretches' anharmonicity taken out), which just misses our bar of 5%. This defect's two were 8% low and 5% high. HSE06's gap of amorphous InGaZnO₄ is 21% under measured ones, and DD-PBE0's and HISS's are 8 to 9% over.", "cell": {"atoms": "In18 Zn54 O81", "side_Å": 12.39, "film's_density_g/cm³": 6.03}, "site": "cell 3, site 134 (InZn3), an O that was chosen at random, apart from its cell's others", "that_O_in_the_perfect_film": {"its_metals_(and_how_many_O_each_has)": "Zn at 1.95 Å (3 O), Zn at 1.99 Å (4 O), Zn at 2.04 Å (4 O), In at 2.08 Å (5 O)", "Bader_charge_e": -1.26, "electron's_potential_energy_over_the_mean_at_O_eV": -0.23, "atoms_within_3.5_Å_xyz": "O 0.00 0.00 0.00; Zn 1.76 -0.27 0.79; Zn 0.49 1.48 -1.25; Zn 0.13 -1.39 -1.48; In -1.41 0.25 1.51; O 1.08 0.01 -2.40; O -1.05 -2.05 1.42; O 1.40 2.44 0.29; O -2.71 1.36 0.19; O -0.33 1.67 2.71; Zn 0.52 -3.04 0.88; O 1.76 -0.13 2.69; O 1.49 -2.72 -0.89; Zn 1.52 1.90 2.14; O 3.28 -0.16 -0.36; O -1.27 -2.65 -1.68"}, "cell's_gap_eV": {"r²SCAN": 0.96, "HSE06": 2.08, "DD-PBE0": 2.78, "HISS": 2.95, "HSE06, relaxed": 2.13}, "calculated_static_permittivity_in_the_correction": 13.3, "charges": [{"charge": "+1", "starting_structures": "28", "hydrogen_is": "H on metal", "hydrogen": [{"nearest_O_Å": 2.629, "its_metals": "Zn at 1.74 Å (3 O), In at 1.86 Å (4 O)", "Bader_charge_e": -0.44}], "from_the_chosen_site_Å": 0.55, "film's_change": {"furthest_move": "Zn by 1.06 Å", "move_over_0.5_Å": "2 Zn and 2 O", "bonds_broken": "2 Zn–O", "bonds_made": "1 In–O and 2 Zn–O"}, "atoms_within_3.5_Å_xyz": "H 0.00 0.00 0.00; Zn 0.87 1.13 -1.00; In -0.98 -0.02 1.58; Zn 0.65 -1.89 -1.58; O -2.37 1.09 0.31; O 1.47 -0.31 -2.16; O 2.05 1.69 0.47; O -0.61 -2.27 1.45; O -0.06 1.42 2.89; Zn 2.91 0.07 1.40; O 0.49 2.90 -1.75; O 1.92 -0.64 2.80; Zn 1.47 2.25 2.20; O -0.84 -2.98 -1.59; Zn -2.10 2.66 -0.82", "H's_wavenumbers_cm⁻¹": [1522, 778, 557], "formation_energy_eV": {"r²SCAN": 3.07, "HSE06": 3.09, "DD-PBE0": 3.41, "HISS": 3.67, "HSE06, relaxed": 3.12}, "of_which_the_images'_correction_in_r²SCAN_eV": 0.1, "a_lower_form_one_hop_away": {"hop": "from H on metal to a hydroxyl", "barrier_in_r²SCAN_eV": 1.26, "formation_energy_eV": {"r²SCAN": 2.73, "HSE06": 2.61, "DD-PBE0": 2.94, "HISS": 3.31, "HSE06, relaxed": 2.63}}, "to_add_for_a_free_energy_eV": {"for its O, against 0.2 bar of O₂": {"100 °C": -0.4}, "for its H, against 0.05 bar of H₂": {"100 °C": 0.29}, "note": "Those two gases can't be in equilibrium together. In H₂, water sets a far lower potential for O, which wasn't calculated."}}, {"charge": "0", "starting_structures": "5, of which 5 gave electrons to the conduction band", "no_form": "r²SCAN found none here, and the hybrids weren't tried."}, {"charge": "−1", "starting_structures": "72, of which 47 gave electrons to the conduction band, 1 trapped their charge elsewhere in the film and 1 went to another place or bonding", "hydrogen_is": "H on metal", "hydrogen": [{"nearest_O_Å": 2.507, "its_metals": "Zn at 1.67 Å (3 O), Zn at 1.74 Å (4 O)", "Bader_charge_e": -0.46}], "trapped_electrons": {"of_the_highest_filled_level": "Zn with 3 O has 16% (and gains 0.46 e), In with 4 O has 15% (and gains 0.51 e)", "closest_of_those_metals": "Zn–In at 2.81 Å, against 3.30 in the perfect film"}, "from_the_chosen_site_Å": 2.19, "film's_change": {"furthest_move": "Zn by 0.37 Å"}, "atoms_within_3.5_Å_xyz": "H 0.00 0.00 0.00; Zn 1.38 0.89 0.30; Zn -0.64 0.13 -1.62; Zn 1.38 -2.07 0.13; O 2.36 -0.62 -0.57; O -2.01 1.39 -0.76; O -1.53 0.79 1.94; Zn -2.67 -0.33 0.42; O -2.20 -1.19 -1.35; Zn -1.40 2.36 0.77; O 1.06 1.07 -2.56; O 1.33 2.76 -0.30; In -0.03 -0.31 3.13; O 0.09 -1.66 -2.70; Zn 1.80 -0.78 -2.57; O -0.08 -3.24 0.04; Zn -1.09 -2.80 -1.60", "H's_wavenumbers_cm⁻¹": [1473, 1036, 687], "trapped_electrons'_Kohn–Sham_level_eV": {"r²SCAN": 0.19, "HSE06": -0.33, "DD-PBE0": -0.98, "HISS": -0.74}, "formation_energy_eV": {"r²SCAN": 4.68, "HSE06": 4.29, "DD-PBE0": 4.0, "HISS": 4.4}, "of_which_the_images'_correction_in_r²SCAN_eV": 0.09, "to_add_for_a_free_energy_eV": {"for its O, against 0.2 bar of O₂": {"100 °C": -0.4}, "for its H, against 0.05 bar of H₂": {"100 °C": 0.31}, "note": "Those two gases can't be in equilibrium together. In H₂, water sets a far lower potential for O, which wasn't calculated."}}], "level_(+1/−1)_from_the_conduction_edge_eV": {"r²SCAN": 0.8, "HSE06": 0.6, "DD-PBE0": 0.29, "HISS": 0.36}, "that_level_with_the_lower_forms_one_hop_away_eV": {"r²SCAN": 0.97, "HSE06": 0.84, "DD-PBE0": 0.53, "HISS": 0.55}, "stable_charge_at_the_conduction_edge,_before_any_hop": {"r²SCAN": "+1", "HSE06": "+1", "DD-PBE0": "+1", "HISS": "+1"}, "those_methods_agree_on_it": true, "notes": ["At charge −1, in r²SCAN, the highest filled level lies over the conduction edge or within 0.3 eV of it, so in a larger cell the band may take its electrons.", "At charge −1, relaxing in HSE06 led to another structure, with a move of 0.5 Å, so that has no value."], "note_on_the_runs": "A run of rough relaxations has up to four, with the time of all and the steps of the longest.", "run_times": ["rough r²SCAN relaxations of a search, in our DFT code, 22 runs (153 atoms): 44 to 422 s each on 8 vCPUs (AMD EPYC).", "relaxations with a learned potential, and not DFT, 2 runs (153 atoms): 5 to 6 s each on one shared H100.", "rough r²SCAN relaxations of a search, in our DFT code, 28 runs (153 atoms): 88 to 2,344 s each on 4 vCPUs (AMD EPYC, Intel Xeon).", "r²SCAN relaxation and single point, in our DFT code, 2 runs (153 atoms): 135 to 214 s each on 8 vCPUs (AMD EPYC).", "single points in HSE06, DD-PBE0, HISS, with the search for lower states, in our DFT code, 2 runs (153 atoms): 33 s each on one H200.", "HSE06 relaxation and single point, in our DFT code, 2 runs (153 atoms): 17 to 18 s each on one H200.", "r²SCAN force constants by finite differences, in our DFT code, 3 runs (153 atoms): 154 to 199 s each on 8 vCPUs (AMD EPYC).", "single points in HSE06, DD-PBE0, HISS, with the search for lower states, in our DFT code (153 atoms): 37 s on one H100.", "HSE06 relaxation and single point, in our DFT code (153 atoms): 33 s on one H100.", "the molecule O₂ in each method, in our DFT code (2 atoms): 72 s on one H200.", "the molecule H₂ in each method, in our DFT code (2 atoms): 55 s on one H200.", "r²SCAN relaxation and single point, in our DFT code (153 atoms): 11 s on one H200.", "single points in r²SCAN, HSE06, DD-PBE0, HISS, with the search for lower states, in our DFT code (153 atoms): 92 s on one H200.", "single points in HSE06, with the search for lower states, in our DFT code (153 atoms): 29 s on one H200."]}